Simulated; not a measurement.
{"formula": "Ce2PdSi3", "space_group": "P6/mmm", "property": "orbital make-up of the electronic states", "method": {"name": "r²SCAN, with Löwdin's projections of the states", "program": "our DFT code", "known_error": "In our tests on 61 crystals, our DFT code and VASP agreed within 0.05 eV on a centre and 1 point on a share nine times in ten, but another choice of orbitals often changes a share by 10 to 60% of itself, and typically moves a centre by 0.1 eV, or by 0.3 for an early metal's d and 0.7 for a metal's p."}, "notes": ["Our DFT code projects the states on free atoms' orbitals, made orthogonal by Löwdin's method, and our own script averages over energy, so counts and shares are approximate.", "A shell's centre is the mean energy of the middle 80% of its filled states, over all its element's atoms, and its marks are the means around their 10% and 90% points. Its count includes its share of the bonds, so a formally empty shell has one too.", "Energies are from the Fermi level, and states are counted down to −12 eV, or −17 for Ce 5d and Si 3p. A shell may have gaps between its marks, so its centre is a mean and needn't be a level. Weight in a distant band can pull a mark far out, and the centre too.", "Densities of states are of both spins, and are converged to about 5%, except beside narrow peaks and in dips. Those at the Fermi level are averaged over about 0.1 eV, so beside a steep edge they take in its tail.", "The rest of the states lies in shells that aren't named, such as most elements' outer s, or in no orbital, as between the atoms. Most metals' empty p shells aren't projected on, so their neighbours' counts and shares take in part of that weight.", "The d shell of Ce is wide enough to take in part of the neighbours' states, so its weight in the filled states and at the Fermi level can be too high.", "These states are calculated without spin–orbit coupling, which would split Ce 4f.", "The remaining notes are on the crystal's structure and ground state.", "r²SCAN leaves the 4f electron of trivalent Ce at the Fermi level, which can make an insulator a metal. A partly filled 4f shell has several states in r²SCAN, and a calculation can end in one that is up to 0.1 eV per atom above the lowest.", "r²SCAN can give a metal moments that are too large, or that the real one lacks, and can choose the wrong order."], "caution": "The crystal's structure or ground state is in some doubt; see the notes after the results.", "structure": {"cell": {"a": 8.249, "c": 4.281}, "sites": [["Ce", "1a", 0, 0, 0], ["Ce", "3f", 0.5, 0, 0], ["Pd", "2d", "1/3", "2/3", 0.5], ["Si", "6m", 0.1647, 0.3294, 0.5]], "relaxed_in": "r²SCAN", "starting_structure": "a calculated one, made by putting other elements into a structure from the Materials Project or the Crystallography Open Database and relaxing it with the learned potential PET-OMat"}, "values": {"filled_shells": {"Ce 5d": {"electrons_per_atom": 2.2, "centre_eV": -2.45, "lower_mark_eV": -7.4, "upper_mark_eV": -0.3}, "Ce 4f": {"electrons_per_atom": 1.1, "centre_eV": -0.32, "lower_mark_eV": -1.8, "upper_mark_eV": -0.1}, "Pd 4d": {"electrons_per_atom": 9.2, "centre_eV": -3.91, "lower_mark_eV": -5.2, "upper_mark_eV": -2.3}, "Si 3p": {"electrons_per_atom": 2.9, "centre_eV": -3.18, "lower_mark_eV": -6.9, "upper_mark_eV": -1.0}}, "states_at_the_fermi_level_per_eV_per_atom": 0.66, "mean_states_per_eV_per_atom_in_ranges_from_the_fermi_level": {"−1.5 to 0 eV": 0.64, "−0.3 to 0 eV": 1.33, "0 to 0.3 eV": 0.58, "0 to 1.5 eV": 1.82}, "shares_at_the_fermi_level_percent": {"Ce 4f": 60, "Ce 5d": 25, "Si 3p": 7, "Pd 4d": 3, "the rest": 5}, "states_at_the_fermi_level_per_eV_per_atom_of_its_element": {"Ce 5d": 0.49, "Ce 4f": 1.19, "Pd 4d": 0.11, "Si 3p": 0.098}}, "ground_state": {"method": "r²SCAN", "program": "our DFT code", "energy_above_hull_meV_per_atom": 0, "magnetic_order": "antiferromagnetic"}, "notes_on_the_results": {"notes": ["Within 1.5 eV of the Fermi level the density of states, per eV and atom and averaged over about 0.1 eV, is highest (3.86) at the upper end of that range. Within 1.5 eV of the Fermi level it is lowest (0.36) at −0.80 eV.", "The remaining notes are on the crystal's structure and ground state.", "Learned potentials relaxed some other structures of this formula and put them higher, and DFT didn't calculate them, so one may still be lower."]}, "run_times": {"this_property": ["Our DFT code, r²SCAN single point with density of states (24 atoms, 100 k-points, 648-point k-mesh for the density of states, spin-polarised): 1.9 min on 16 vCPUs (Intel Xeon)."]}}